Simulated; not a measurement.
{"formula": "FeCr(PO4)2", "space_group": "P2_1/m", "property": "refractive index and optical absorption", "method": {"name": "r²SCAN+U by independent particles, moved to HSE06's gap, without excitons, local fields, phonons or spin–orbit coupling", "program": "dft", "known_error": "We have no test on magnets, and in our tests on 54 other crystals with direct gaps over 1.2 eV, it missed the refractive index measured below the gap by 3% on average."}, "notes": ["In a magnet one shift for all transitions is crude, and those within an ion's own shell, which colour many such crystals, are missing.", "The onsets share the error of HSE06's gap. In our tests on 44 magnetic insulators of 3d metals, HSE06 missed the measured gap, mostly an edge of absorption, by 0.7 eV on average, and was usually too wide.", "The remaining notes are on the crystal's structure and ground state.", "In our tests on oxides, the gap in r²SCAN with a U missed measured ones by 0.5 eV on average, and was about as often too wide as too narrow.", "r²SCAN+U can choose the wrong magnetic order, or give one to a crystal that really has none."], "structure": {"cell": {"a": 4.747, "b": 5.708, "c": 9.792, "beta": 91.22}, "sites": [["Fe", "2e", 0.0502, 0.25, 0.2302], ["Cr", "2e", 0.4532, 0.25, 0.727], ["P", "2e", 0.6109, 0.25, 0.4128], ["P", "2e", 0.8973, 0.25, 0.9066], ["O", "2e", 0.2098, 0.25, 0.8826], ["O", "2e", 0.2956, 0.25, 0.3874], ["O", "2e", 0.6808, 0.25, 0.564], ["O", "2e", 0.8398, 0.25, 0.0578], ["O", "4f", 0.2598, 0.5431, 0.1695], ["O", "4f", 0.2448, 0.5404, 0.6631]], "relaxed_in": "r²SCAN+U (U = 2.5 eV on Fe and 1 eV on Cr)", "starting_structure": "a calculated one from the Materials Project"}, "values": {"refractive_index_at_long_wavelengths": 1.86, "electronic_permittivity": 3.45, "refractive_index_at_589_nm": 1.91, "refractive_index_at_589_nm_by_polarisation": {"along b": 1.88, "at 41° from a": 1.9, "at 42° from c": 1.95}, "birefringence_at_long_wavelengths": 0.065, "birefringence_at_589_nm": 0.072, "abbe_number": 21, "onset_of_direct_absorption_at_1_per_μm_eV": 3.44, "onset_above_band_gap_eV": 0.02, "onset_of_direct_absorption_at_10_per_μm_eV": 3.64, "direct_absorption_at_589_nm_per_μm": 0, "efficiency_of_an_ideal_solar_cell_0.5_μm_thick_by_direct_absorption_percent": 1.5}, "ground_state": {"method": "r²SCAN+U", "program": "dft", "energy_above_hull_meV_per_atom": 17, "magnetic_order": "antiferromagnetic"}, "notes_on_the_results": {"notes": ["Every transition is moved up by 1.26 eV, which makes the least direct gap 3.44 eV, as in HSE06. That is also its band gap, to within 0.02 eV.", "The transition across r²SCAN+U's least direct gap is weak: its Kane energy 2|p|²/m is 0.03 eV, as a mean over polarisations. That is summed over the 2 transitions within about 0.03 eV of the lowest. No transition at that point up to 3.0 eV higher has a mean Kane energy of 1 eV.", "Some polarisation reaches 1 per μm at 3.44 eV, and at 3.58 eV all of them do, a spread of 0.14 eV. The first polarisation lies along b and the last at 17° from c, 90° apart.", "Up to 10 eV, the mean ε₂, smoothed by 0.1 eV, has peaks of 1.0 at 3.8 eV, 1.7 at 4.9 eV and 2.6 at 7.2 eV."]}, "run_times": {"this_property": ["HSE06 single point with band energies (48 atoms, 18 k-points, bands at 9 k-points, spin-polarised): 4.4 min on 32 vCPUs (Intel Xeon).", "r²SCAN+U single point with independent-particle optics, 2 runs (48 atoms, 84 k-points, spin-polarised): 1.7 min (1 k-point for the optics, 104 empty bands) and 62 min (164 empty bands, k·p interpolation between the k-points) on 16 vCPUs (AMD EPYC).", "Together these used 19 vCPU-hours."]}}